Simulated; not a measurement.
{"formula": "TiCrAl6", "space_group": "P4/mmm", "property": "surface energy and work function", "of": {"face": "(0 0 1)", "terminations": ["2 Al, with CrAl at 2.03 Å beneath it as cut", "TiAl, with 2 Al at 2.12 Å beneath it as cut"]}, "method": {"name": "r²SCAN on a slab", "program": "dft", "known_error": "In our r²SCAN tests on four faces of Fe and Ni, work functions were 0.25 to 1.0 eV too low, and Fe's mean surface energy matched measurement; other magnets' are untested."}, "notes": ["The slab was started in the crystal's magnetic order, and no other was tried at the face.", "The surface stress is rough: in our test on one face of a metal, it went from 0.8 to 1.9 N/m with the mesh and the thickness.", "The moments are sizes, for each element's outermost atoms, however deep those lie. Each is within a sphere whose radius is about 0.4 of its atom's shortest bond, so a change in that bond at the face changes the value by that alone.", "The cut breaks 27.4 Al–Al (2.85 Å) and 27.4 Ti–Al (2.85 Å) bonds per nm², for the two new faces together.", "The slab's two sides differ, so its energy and stress are their means, and any pair of numbers is in the order of the terminations.", "The slab is bare and stoichiometric. A learned potential (PET-OMat) chose its cut and starting positions, from which r²SCAN relaxed it, with its middle held. A reconstruction may have been missed, and no other thickness was tried.", "The remaining notes are on the crystal's structure and ground state.", "r²SCAN puts the magnetic metals Cr, Fe and Co too low in energy beside many of their compounds, so one that has been made can seem unstable, most of all where that element is among its competing phases.", "r²SCAN can give a metal moments that are too large, or that the real one lacks, and can choose the wrong order."], "structure": {"cell": {"a": 3.821, "c": 8.29}, "sites": [["Ti", "1a", 0, 0, 0], ["Cr", "1d", 0.5, 0.5, 0.5], ["Al", "1b", 0, 0, 0.5], ["Al", "1c", 0.5, 0.5, 0], ["Al", "4i", 0, 0.5, 0.2553]], "relaxed_in": "r²SCAN", "starting_structure": "a guess, made by putting other elements into another crystal's structure, and relaxing or resizing it with learned potentials", "slab": {"atoms": 16, "thickness_A": 16.6, "surface_cell": {"a": 3.82, "b": 3.82, "gamma": 90.0}}}, "values": {"mean_surface_energy_J_per_m2": 1.95, "work_function_eV": [4.5, 3.98], "mean_tensile_surface_stress_averaged_over_directions_N_per_m": -0.1, "outer_atoms_move_out_from_slab_middle_A": [{"Al": -0.04}, {"Ti": -0.07, "Al": -0.03}], "moment_within_spheres_of_topmost_atoms_μB": [{"Cr": 2.76}, {"Cr": 2.79}], "their_moment_within_spheres_in_the_crystal_μB": [{"Cr": 2.68}, {"Cr": 2.68}]}, "ground_state": {"method": "r²SCAN", "program": "dft", "energy_above_hull_meV_per_atom": 9, "magnetic_order": "antiferromagnetic"}, "notes_on_the_results": {"notes": ["Another cut of this face gives 1.75 J/m², as the mean of its two sides."]}, "run_times": {"this_property": ["The learned potential PET-OMat, first guess at the structure, which DFT may not use (16 atoms): 6 s on 4 vCPUs (AMD EPYC).", "The learned potential PET-OMat, screening and relaxations of candidate slabs, 4 runs: from 23 s (at most 96 atoms, 1 face) to 2.3 min (at most 96 atoms, 11 faces) on 16 vCPUs (AMD EPYC), summing to 4.1 min.", "r²SCAN relaxation in a fixed cell, 4 runs (spin-polarised, cell with vacuum): from 21 s (16 atoms, 100 k-points, 5 steps) to 4.8 min (48 atoms, 30 k-points, 5 steps) on 16 vCPUs (Intel Xeon), summing to 8.6 min.", "r²SCAN single point, 7 runs (spin-polarised): from 9 s (16 atoms, 225 k-points, cell with vacuum) to 3.8 min (80 atoms, 30 k-points, cell with vacuum) on 16 vCPUs, summing to 8.1 min.", "Together these used 5.5 vCPU-hours.", "These runs were for 4 cuts of its faces together."]}}